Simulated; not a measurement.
{"formula": "Co2CrAl", "space_group": "Fm-3m", "property": "surface energy and work function", "of": {"face": "(1 1 0)", "termination": "Co2CrAl, with Co2CrAl at 2.00 Å beneath it as cut"}, "method": {"name": "r²SCAN on a slab", "program": "dft", "known_error": "In our r²SCAN tests on four faces of Fe and Ni, work functions were 0.25 to 1.0 eV too low, and Fe's mean surface energy matched measurement; other magnets' are untested."}, "notes": ["Those differ slightly, which adds to the error of any difference between the runs, and can by itself fail a check.", "The slab was started in the crystal's magnetic order, and no other was tried at the face.", "The surface stress is rough: in our test on one face of a metal, it went from 0.8 to 1.9 N/m with the mesh and the thickness.", "The moments are sizes, for each element's outermost atoms, however deep those lie. Each is within a sphere whose radius is about 0.4 of its atom's shortest bond, so a change in that bond at the face changes the value by that alone.", "The cut breaks 17.6 Co–Al (2.45 Å), 17.6 Co–Co (2.83 Å), 17.6 Co–Cr (2.45 Å) and 17.6 Cr–Al (2.83 Å) bonds per nm², for the two new faces together.", "The slab is bare and stoichiometric. A learned potential (PET-OMat) chose its cut and starting positions, from which r²SCAN relaxed it. A reconstruction may have been missed, and no other thickness was tried.", "The remaining notes are on the crystal's structure and ground state.", "r²SCAN puts the magnetic metals Cr, Fe and Co too low in energy beside many of their compounds, so one that has been made can seem unstable, most of all where that element is among its competing phases.", "r²SCAN can give a metal moments that are too large, or that the real one lacks, and can choose the wrong order."], "structure": {"cell": {"a": 5.665}, "sites": [["Co", "8c", 0.25, 0.25, 0.25], ["Cr", "4a", 0, 0, 0], ["Al", "4b", 0.5, 0.5, 0.5]], "relaxed_in": "r²SCAN", "starting_structure": "a calculated one from the Materials Project", "slab": {"atoms": 24, "thickness_A": 12.0, "surface_cell": {"a": 4.01, "b": 5.67, "gamma": 90.0}}}, "values": {"surface_energy_J_per_m2": 2.63, "work_function_eV": 4.7, "tensile_surface_stress_averaged_over_directions_N_per_m": 0.5, "outer_atoms_move_out_from_slab_middle_A": {"Co": 0.02, "Cr": -0.04, "Al": -0.04}, "moment_within_spheres_of_topmost_atoms_μB": {"Co": 1.26, "Cr": 2.47}, "their_moment_within_spheres_in_the_crystal_μB": {"Co": 0.9, "Cr": 1.53}}, "ground_state": {"method": "r²SCAN", "program": "dft", "energy_above_hull_meV_per_atom": 74, "magnetic_order": "ferromagnetic"}, "run_times": {"this_property": ["The learned potential PET-OMat, first guess at the structure, which DFT may not use (4 atoms): 8 s on 4 vCPUs (AMD EPYC).", "The learned potential PET-OMat, screening and relaxations of candidate slabs, 3 runs (at most 96 atoms): from 18 s (1 face) to 72 s (7 faces) on 16 vCPUs (AMD EPYC), summing to 1.8 min.", "r²SCAN relaxation in a fixed cell (24 atoms, 63 k-points, spin-polarised, cell with vacuum, 6 steps): 59 s on 16 vCPUs (AMD EPYC).", "r²SCAN single point, 6 runs (spin-polarised): from 32 s (16 atoms, 196 k-points, cell with vacuum) to 3.1 min (32 atoms, 112 k-points, cell with vacuum) on 16 vCPUs (AMD EPYC), summing to 7.9 min.", "r²SCAN single point, 3 runs (4 atoms, spin-polarised): from 77 s (3,920 k-points) to 2.4 min (4,620 k-points) on 4 vCPUs (AMD EPYC), summing to 5.2 min.", "r²SCAN relaxation in a fixed cell, with its SCF unconverged, 3 runs (spin-polarised, cell with vacuum): from 3.6 min (16 atoms, 81 k-points, 2 steps) to 23 min (32 atoms, 54 k-points) on 16 vCPUs, summing to 34 min.", "r²SCAN relaxation in a fixed cell, 2 runs (16 atoms, 81 k-points, spin-polarised, cell with vacuum): 2.7 min (5 steps) and 12 min (6 steps) on 16 vCPUs (AMD EPYC).", "r²SCAN relaxation in a fixed cell, 2 runs (32 atoms, 54 k-points, spin-polarised, cell with vacuum): 35 min (5 steps) and 87 min (9 steps) on 32 vCPUs (AMD EPYC).", "Together these used 81 vCPU-hours.", "These runs were for 5 cuts of its faces together."]}}